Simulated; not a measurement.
{"formula": "LaFeGeN", "space_group": "P4/nmm", "property": "electric field gradients and quadrupole couplings", "method": {"name": "r²SCAN", "program": "dft", "known_error": "In our tests on 74 crystals, none a known magnet or with a U, 83 quadrupole couplings lay typically 10% from the measured ones, but small ones can be far off, and in four salts with nearly degenerate d orbitals Fe's Mössbauer splittings were mostly 1.6 to 3 times too large."}, "notes": ["The gradients are for atoms at rest. Vzz is the tensor's principal value of largest size. A coupling is the size of eQVzz/h, for the isotope's tabulated quadrupole moment Q (Stone, IAEA, INDC(NDS)-0833, 2021).", "The gradients are those of the magnetic state, whose order, uneven filling of the orbitals or slight distortion can give a site a gradient or an asymmetry that the structure's symmetry forbids. Where it makes a site's atoms differ, the largest is given. An NQR line leaves out the hyperfine field of that order, which would split it.", "The remaining notes are on the crystal's structure and ground state.", "r²SCAN can give a metal moments that are too large, or that the real one lacks, and can choose the wrong order."], "caution": "Some of these results are doubtful; see the notes after them.", "structure": {"origin_choice": 2, "cell": {"a": 3.823, "c": 8.977}, "sites": [["La", "2c", 0.25, 0.25, 0.3504], ["Fe", "2a", 0.75, 0.25, 0], ["Ge", "2c", 0.25, 0.25, 0.8365], ["N", "2c", 0.25, 0.25, 0.6223]], "relaxed_in": "r²SCAN", "starting_structure": "a guess, made by putting other elements into another crystal's structure, and relaxing or resizing it with learned potentials"}, "values": {"sites": {"La": {"Vzz_1e21_V_per_m2": -3.41, "asymmetry": 0.0, "isotope": "139La", "quadrupole_coupling_size_MHz": 17.0, "highest_NQR_line_MHz": 3.64}, "Fe": {"Vzz_1e21_V_per_m2": -1.86, "asymmetry": 0.0}, "Ge": {"Vzz_1e21_V_per_m2": 3.36, "asymmetry": 0.0, "isotope": "73Ge", "quadrupole_coupling_size_MHz": 15.9, "highest_NQR_line_MHz": 2.65}, "N": {"Vzz_1e21_V_per_m2": 2.66, "asymmetry": 0.0, "Vzz_axis": "along c (towards a neighbouring Ge)", "isotope": "14N", "quadrupole_coupling_size_MHz": 1.32, "highest_NQR_line_MHz": 0.987}}}, "ground_state": {"method": "r²SCAN", "program": "dft", "energy_above_hull_meV_per_atom": 0, "magnetic_order": "ferromagnetic"}, "notes_on_the_results": {"notes": ["By Löwdin's projections, N's p orbital along the axis of Vzz holds 1.29 electrons, and the two across it 1.44 each on average. These counts move charge from anions to cations, so they compare only between sites with like neighbours, and to about 0.03 electron. In our tests an imbalance of under 0.2 electron followed the gradient poorly.", "At La, Fe and Ge, a coarser mesh of k-points may change the gradient by up to a quarter, or by 0.04 × 10²¹ V/m² where it is small."]}, "run_times": {"this_property": ["r²SCAN single point with electric field gradients, 2 runs (8 atoms, spin-polarised): 29 s (1,440 k-points) and 49 s (2,904 k-points) on 16 vCPUs (AMD EPYC).", "r²SCAN single point (8 atoms, 648 k-points, spin-polarised): 64 s on 4 vCPUs (AMD EPYC).", "Together these used 25 vCPU-minutes."]}}